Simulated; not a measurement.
{"formula": "BaZnTeO5", "space_group": "C2/c", "property": "Bader charges", "method": {"name": "r²SCAN, with Bader's analysis of the density", "program": "our DFT code", "known_error": "In our tests on over 100 crystals, our DFT code's and VASP's mean charges of an element differed by 0.01 e in the median, and by about 0.3 e at most, in perchlorates, where our DFT code's match a calculation with all the electrons."}, "notes": ["A Bader charge is not an oxidation state: in a salt it's usually smaller, and in an alloy it also counts how the atoms share the space.", "Our own script averages the atoms' charges, and gives any maximum of the density on a bond between two like atoms of a non-metal or metalloid to those atoms.", "The values leave out spin–orbit coupling.", "The remaining notes are on the crystal's structure and ground state.", "The gap of an oxide of Zn, Cd, In or tetravalent Sn in r²SCAN is often half the real one."], "values": {"mean_charges_e": {"Ba": 1.64, "Zn": 1.35, "Te": 3.46, "O": -1.29}, "mean_basin_volumes_Å3": {"Ba": 23.3, "Zn": 11.3, "Te": 8.5, "O": 14.4}}, "structure": {"cell": {"a": 6.968, "b": 9.608, "c": 7.46, "beta": 112.56}, "sites": [["Ba", "4e", 0, 0.337, 0.25], ["Zn", "4e", 0, 0.6939, 0.25], ["Te", "4a", 0, 0, 0], ["O", "4e", 0, 0.0599, 0.25], ["O", "8f", 0.0904, 0.1853, 0.587], ["O", "8f", 0.2153, 0.4384, 0.9203]], "relaxed_in": "r²SCAN", "starting_structure": "a calculated one from the Alexandria database"}, "ground_state": {"method": "r²SCAN", "program": "our DFT code", "energy_above_hull_meV_per_atom": 26, "magnetic_order": "none"}, "run_times": {"this_property": ["Our DFT code, r²SCAN single point with Bader charges (16 atoms, 180 k-points): 11 s on 16 vCPUs (AMD EPYC)."]}}